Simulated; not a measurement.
{"material": "amorphous SiO₂/largely crystalline HfO₂ with an oxide layer of 50% Dy and 50% Ti", "family": "dipole layers between amorphous silica and largely crystalline hafnia", "design": {"dopant": "Dy", "codopant": "Ti", "share": 50}, "added_cations_1e14_per_cm2": {"Dy": 3.63, "Ti": 3.63}, "method": "Learned potentials made this structure. NEP89 quenched the two films, and PET-MAD relaxed them, and then, with every mass set to 25 u, melted the middle of the stack at 5000 K, held it at 3200 K for 4.5 ps, cooled it to 1400 K in 9 ps and then to 100 K, and relaxed it. r²SCAN in our DFT code at 500 eV (PAW, Γ point, dipole correction) then relaxed it for up to 12 steps, towards 0.12 eV/Å. Atoms tagged 0 stayed where the potentials put them, and those tagged 2 moved as one body. The undoped stacks' and crystalline oxides' values were calculated beforehand in our DFT code, with the same PAW files. A threshold shift is the vacuum step of a blank, which is the same stack with a layer of HfO₂, less this stack's. The learned potential is poor for open 4f shells, so it melted Y in place of Dy, and only the DFT relaxation tells the two apart. There Dy is trivalent, with its 4f electrons held in the core, so their levels are left out of the gap.", "check_against_measurements": "This method missed its check: for six elements, differences between mean shifts were 0.32 V off, where 0.25 was allowed and predicting no change gives 0.44. That supports a large change's direction, and not its size. The other quantities are unchecked. Measured with Dy alone, in other stacks: about −0.25 V from a 1 nm cap, of which an unknown share reached the interface (Van Elshocht et al., Journal of Vacuum Science and Technology B 27, 209, 2009). Measured with Ti alone, in other stacks: about +0.25 V for 1 nm of its oxide (Maeng et al., Applied Physics Letters 96, 082905, 2010).", "limits": "There is no silicon channel, gate metal or fixed charge, and the layer was put at the interface by hand. The potentials have no explicit long-range electrostatics. PET-MAD's energies favour large dipoles more than r²SCAN's do, so it probably exaggerates differences between layers. The slab's free faces can set its gap. The melt's height is fixed by an assumed volume for each oxide, which the added thickness mostly repeats.", "note": "This is one small glass. Its step scatters from glass to glass by 0.6 to 1.2 V, depending on the layer, so only the mean of many is a prediction. A state's shares are as our DFT code divides it among the atoms, and another division would give other shares.", "caution": "Some of these results are doubtful; see the notes after them.", "zero_of_the_shifts": "The blank only adds HfO₂ to HfO₂, which should shift nothing, yet its vacuum step lies 0.26 ± 0.05 V from that of the stack with no layer, for an unknown cause. So the zero of these shifts is unsure by about that much, and those from the blank were mostly more negative than the measured ones. This layer's mean shift is negative from the blank and positive from the stack with no layer, so the calculation doesn't show which way it moves a threshold.", "threshold_shift_of_all_cells_V": {"mean": -0.219, "standard_error": 0.068, "cells": 127, "mean_from_the_stack_with_no_layer": 0.053}, "r2SCAN": {"vacuum_step_hafnia_less_silica_eV": -1.726, "slab_gap_eV": 3.099, "highest_filled_state_shares": {"O": 0.94, "Si": 0.01, "Hf": 0.02, "Ti": 0.0, "Dy": 0.03}, "lowest_empty_state_shares": {"O": 0.2, "Si": 0.0, "Hf": 0.05, "Ti": 0.75, "Dy": 0.0}, "threshold_shift_V": 0.436, "largest_force_left_eV_per_angstrom": 0.083, "dopants": {"Dy": {"effective_coordination_number": 5.57, "oxygen_bond_angstrom": 2.298, "share_of_its_oxygens_on_Si": 0.18, "share_of_its_oxygens_on_Hf": 0.65}, "Ti": {"effective_coordination_number": 4.53, "oxygen_bond_angstrom": 1.881, "share_of_its_oxygens_on_Si": 0.19, "share_of_its_oxygens_on_Hf": 0.56}}, "Si_O_Si_bridges": 44, "oxygens_on_one_Si": 8, "O_O_bonds": 0}, "structure_from_the_learned_potentials": {"cell_angstrom": [10.5, 10.5, 29.0], "elements": "O Si O Si O O O Si Si Si Si O O O O O O O Si O O O O O O O O Si Si O O O Si Si Si Si O O O O O Si O Si Si O O Si O O O Si Si Si O O Si O O O O O O O O O O Si Si O O Si O O O Hf Hf O O O O Hf Hf O O Hf O O O Hf Hf O Hf O O O O O O Hf Hf Hf O Hf Hf O O O O O O O O O Hf Hf Hf O O O O Hf Hf O O O Hf O O Hf O Hf Hf O Hf O O O O Hf O O O O O O O O Ti O Ti Dy O Ti O O Dy O O O Dy Ti O O O Dy", "tags": "0001110010001000011100110010001011000011000011100001111111001111101111101221112211222212211111211122221112111111111222212222221111212121221222221111111111111111111111", "positions_angstrom": [[5.39, 8.342, 5.74], [2.246, 3.444, 5.824], [2.34, 6.485, 7.808], [3.542, 8.899, 10.847], [9.071, 5.187, 10.599], [3.58, 1.064, 13.833], [1.194, 2.421, 5.106], [0.856, 8.887, 6.322], [7.774, 4.391, 10.028], [4.861, 2.137, 6.438], [2.404, 6.354, 6.179], [0.125, 1.775, 7.431], [9.581, 9.772, 10.332], [1.341, 10.381, 5.885], [5.27, 7.155, 8.055], [6.27, 3.005, 6.45], [5.158, 4.375, 8.298], [3.146, 3.683, 9.746], [1.972, 1.094, 10.991], [5.654, 6.827, 12.423], [3.773, 2.955, 5.531], [7.704, 4.504, 8.334], [8.251, 10.13, 14.973], [3.931, 4.838, 11.854], [3.962, 6.274, 5.81], [1.108, 8.76, 7.92], [2.46, 8.043, 10.018], [6.443, 4.4, 7.303], [5.823, 9.786, 6.353], [7.312, 9.922, 5.764], [7.18, 0.365, 10.074], [1.628, 7.661, 5.584], [5.495, 5.207, 12.207], [6.782, 1.756, 10.801], [0.986, 2.712, 8.411], [5.941, 8.342, 8.911], [6.418, 5.698, 6.311], [5.719, 9.681, 7.982], [3.151, 10.489, 10.794], [8.88, 0.534, 12.565], [4.353, 1.982, 7.989], [0.433, 1.247, 5.928], [5.031, 0.62, 5.88], [8.786, 10.09, 6.317], [9.941, 10.001, 11.912], [5.012, 8.609, 10.224], [3.519, 8.338, 12.386], [1.553, 7.498, 8.821], [9.752, 8.802, 6.054], [9.444, 0.815, 5.465], [1.853, 4.984, 5.488], [2.682, 3.994, 11.273], [0.114, 5.146, 10.104], [4.808, 7.916, 13.291], [8.567, 2.531, 14.442], [0.857, 0.396, 11.966], [4.749, 0.11, 14.429], [5.389, 2.411, 10.254], [0.121, 3.906, 9.058], [8.699, 10.322, 7.933], [7.511, 8.37, 9.309], [6.49, 4.908, 10.935], [2.659, 3.724, 14.234], [0.367, 6.605, 9.455], [1.444, 1.635, 9.566], [2.088, 3.343, 7.422], [1.28, 4.829, 11.219], [8.261, 9.854, 9.412], [4.513, 3.126, 9.104], [7.944, 2.818, 10.372], [6.561, 1.61, 12.383], [5.295, 6.881, 6.453], [5.84, 9.107, 18.169], [7.797, 0.631, 23.89], [7.468, 9.381, 22.077], [4.697, 5.839, 19.773], [7.581, 0.971, 18.597], [0.913, 0.568, 20.258], [10.237, 0.636, 23.839], [4.94, 9.388, 21.88], [0.254, 3.46, 15.905], [10.157, 5.979, 19.743], [1.106, 4.131, 22.365], [2.546, 4.13, 23.892], [4.987, 7.636, 23.839], [8.942, 5.881, 23.465], [3.019, 2.172, 16.259], [7.796, 4.131, 23.894], [2.219, 2.381, 22.078], [10.414, 2.323, 19.76], [7.333, 7.596, 18.54], [0.51, 4.191, 20.305], [6.328, 5.576, 15.496], [3.683, 0.822, 19.404], [2.546, 0.63, 23.892], [8.904, 7.748, 19.851], [6.643, 7.411, 16.464], [7.582, 4.237, 16.589], [7.469, 2.382, 22.078], [3.691, 5.88, 23.466], [3.692, 9.38, 23.465], [6.356, 4.133, 22.367], [0.876, 7.664, 20.239], [4.658, 8.164, 16.643], [9.994, 9.466, 19.743], [2.218, 9.381, 22.077], [8.768, 1.4, 16.964], [6.139, 7.597, 20.213], [5.531, 9.398, 13.55], [8.565, 3.006, 18.971], [8.426, 5.638, 18.743], [9.931, 8.631, 12.704], [6.124, 2.459, 18.27], [0.949, 5.948, 18.205], [4.767, 2.446, 19.744], [1.105, 0.631, 22.366], [8.942, 2.382, 23.467], [10.237, 4.136, 23.836], [10.191, 2.388, 21.881], [6.131, 0.58, 20.168], [7.797, 7.631, 23.891], [1.106, 7.631, 22.363], [8.942, 9.381, 23.466], [2.546, 7.63, 23.89], [10.19, 9.39, 21.88], [10.19, 5.89, 21.88], [4.617, 9.472, 19.714], [0.627, 0.392, 15.833], [6.134, 4.179, 20.245], [2.025, 7.677, 18.485], [2.219, 5.88, 22.077], [4.385, 3.025, 14.736], [6.356, 7.631, 22.366], [3.678, 4.129, 19.218], [6.355, 0.631, 22.365], [3.555, 7.538, 19.899], [7.469, 5.88, 22.079], [10.237, 7.636, 23.836], [3.332, 9.211, 18.039], [3.691, 2.38, 23.467], [4.941, 2.387, 21.883], [4.986, 4.135, 23.838], [4.987, 0.633, 23.838], [4.94, 5.89, 21.882], [4.715, 4.332, 16.148], [8.437, 9.557, 18.095], [4.685, 7.192, 14.752], [5.67, 4.431, 13.653], [7.21, 4.217, 18.505], [9.781, 8.263, 15.935], [7.669, 1.092, 13.824], [2.33, 4.144, 17.134], [3.375, 6.718, 17.268], [9.591, 9.953, 16.341], [2.35, 2.468, 11.855], [4.106, 9.796, 15.671], [1.504, 1.928, 14.381], [5.875, 1.234, 14.855], [1.218, 2.49, 18.296], [8.953, 0.731, 19.97], [8.552, 7.999, 14.222], [9.048, 3.033, 16.104], [0.688, 9.291, 18.123], [5.987, 5.829, 18.269], [7.751, 6.044, 14.315], [2.157, 0.608, 17.576]]}, "structure_after_r2SCAN": {"cell_angstrom": [10.5, 10.5, 29.0], "elements": "O Si O Si O O O Si Si Si Si O O O O O O O Si O O O O O O O O Si Si O O O Si Si Si Si O O O O O Si O Si Si O O Si O O O Si Si Si O O Si O O O O O O O O O O Si Si O O Si O O O Hf Hf O O O O Hf Hf O O Hf O O O Hf Hf O Hf O O O O O O Hf Hf Hf O Hf Hf O O O O O O O O O Hf Hf Hf O O O O Hf Hf O O O Hf O O Hf O Hf Hf O Hf O O O O Hf O O O O O O O O Ti O Ti Dy O Ti O O Dy O O O Dy Ti O O O Dy", "tags": "0001110010001000011100110010001011000011000011100001111111001111101111101221112211222212211111211122221112111111111222212222221111212121221222221111111111111111111111", "positions_angstrom": [[5.39, 8.342, 5.74], [2.246, 3.444, 5.824], [2.34, 6.485, 7.808], [3.555, 8.913, 10.836], [9.108, 5.173, 10.609], [3.904, 1.168, 13.612], [1.194, 2.421, 5.106], [0.856, 8.887, 6.322], [7.835, 4.372, 9.993], [4.861, 2.137, 6.438], [2.404, 6.354, 6.179], [0.125, 1.775, 7.431], [9.672, 9.664, 10.238], [1.341, 10.381, 5.885], [5.27, 7.155, 8.055], [6.27, 3.005, 6.45], [5.158, 4.375, 8.298], [3.192, 3.65, 9.755], [2.008, 1.111, 10.964], [5.743, 6.856, 12.263], [3.773, 2.955, 5.531], [7.704, 4.504, 8.334], [8.573, 10.15, 14.882], [4.005, 4.85, 11.821], [3.962, 6.274, 5.81], [1.108, 8.76, 7.92], [2.456, 8.055, 10.03], [6.443, 4.4, 7.303], [5.823, 9.786, 6.353], [7.312, 9.922, 5.764], [7.242, 0.334, 10.087], [1.628, 7.661, 5.584], [5.583, 5.24, 12.104], [6.865, 1.748, 10.772], [0.986, 2.712, 8.411], [5.941, 8.342, 8.911], [6.418, 5.698, 6.311], [5.719, 9.681, 7.982], [3.185, 10.509, 10.776], [8.862, 0.322, 12.388], [4.353, 1.982, 7.989], [0.433, 1.247, 5.928], [5.031, 0.62, 5.88], [8.786, 10.09, 6.317], [10.055, 9.906, 11.806], [5.017, 8.622, 10.214], [3.607, 8.38, 12.388], [1.553, 7.498, 8.821], [9.752, 8.802, 6.054], [9.444, 0.815, 5.465], [1.853, 4.984, 5.488], [2.739, 4.017, 11.26], [0.144, 5.147, 10.105], [4.977, 7.958, 13.172], [8.933, 2.479, 14.148], [0.885, 0.411, 11.912], [5.0, 0.157, 14.228], [5.458, 2.385, 10.232], [0.121, 3.906, 9.058], [8.699, 10.322, 7.933], [7.513, 8.349, 9.3], [6.528, 4.895, 10.832], [2.992, 3.814, 14.236], [0.372, 6.603, 9.45], [1.474, 1.649, 9.553], [2.088, 3.343, 7.422], [1.337, 4.846, 11.199], [8.298, 9.811, 9.401], [4.56, 3.107, 9.106], [8.022, 2.8, 10.321], [6.689, 1.67, 12.366], [5.295, 6.881, 6.453], [6.301, 9.264, 17.908], [8.229, 0.774, 23.592], [7.901, 9.524, 21.778], [5.114, 6.029, 19.37], [8.004, 1.093, 18.359], [1.361, 0.697, 19.927], [10.67, 0.779, 23.541], [5.372, 9.53, 21.582], [0.603, 3.491, 15.623], [10.619, 6.093, 19.434], [1.539, 4.274, 22.067], [2.978, 4.273, 23.594], [5.42, 7.779, 23.54], [9.375, 6.024, 23.167], [3.412, 2.166, 16.076], [8.229, 4.274, 23.596], [2.652, 2.524, 21.779], [10.835, 2.462, 19.475], [7.817, 7.711, 18.251], [0.957, 4.324, 20.008], [6.618, 5.649, 15.383], [4.129, 0.973, 19.154], [2.979, 0.773, 23.593], [9.356, 7.852, 19.571], [7.071, 7.59, 16.148], [7.958, 4.269, 16.331], [7.901, 2.526, 21.78], [4.124, 6.024, 23.168], [4.124, 9.523, 23.167], [6.789, 4.276, 22.068], [1.308, 7.793, 19.969], [5.101, 8.335, 16.45], [10.42, 9.59, 19.475], [2.651, 9.524, 21.779], [9.174, 1.513, 16.722], [6.592, 7.694, 19.883], [5.749, 9.428, 13.353], [9.0, 3.125, 18.731], [8.921, 5.754, 18.414], [10.183, 8.558, 12.62], [6.564, 2.578, 18.014], [1.457, 6.099, 17.921], [5.183, 2.624, 19.457], [1.538, 0.774, 22.068], [9.375, 2.525, 23.169], [10.67, 4.28, 23.538], [10.624, 2.531, 21.583], [6.578, 0.702, 19.903], [8.23, 7.774, 23.593], [1.539, 7.774, 22.065], [9.374, 9.524, 23.168], [2.979, 7.773, 23.591], [10.623, 9.533, 21.582], [10.623, 6.033, 21.582], [5.068, 9.633, 19.463], [1.0, 0.446, 15.643], [6.558, 4.349, 19.931], [2.498, 7.808, 18.314], [2.651, 6.023, 21.779], [4.736, 3.045, 14.596], [6.789, 7.774, 22.067], [4.102, 4.268, 18.948], [6.788, 0.774, 22.067], [3.985, 7.735, 19.771], [7.902, 6.023, 21.781], [10.67, 7.779, 23.538], [3.774, 9.338, 17.823], [4.124, 2.523, 23.169], [5.374, 2.53, 21.585], [5.419, 4.278, 23.54], [5.42, 0.776, 23.539], [5.373, 6.033, 21.584], [5.056, 4.337, 16.033], [8.873, 9.676, 17.87], [4.954, 7.238, 14.643], [5.881, 4.498, 13.533], [7.656, 4.325, 18.246], [10.132, 8.279, 15.794], [7.896, 1.063, 13.714], [2.725, 4.199, 16.813], [4.08, 6.804, 17.359], [9.986, 9.994, 16.146], [2.366, 2.49, 11.859], [4.306, 9.835, 15.431], [1.816, 1.992, 14.242], [6.159, 1.186, 14.791], [1.62, 2.638, 18.009], [9.391, 0.858, 19.717], [8.808, 7.98, 14.165], [9.39, 3.087, 15.787], [1.121, 9.366, 17.871], [6.513, 5.925, 17.905], [8.014, 6.012, 14.154], [2.537, 0.701, 17.419]]}, "notes_on_the_results": {"known_limit": "Where our DFT code holds a lanthanide's 4f shell in the core, it uses pslibrary's PAW files with an added f projector. That projector was set by agreement with VASP, so a repeat in VASP isn't wholly independent. "}, "run_times": ["melt and quench of 2 cells with the learned potential PET-MAD, 64 runs (166 atoms): 2,446 to 5,198 s each on 4 vCPUs (AMD EPYC, Intel Xeon).", "r²SCAN relaxation in our DFT code, 127 runs (166 atoms): 114 to 1,018 s each on 16 vCPUs (AMD EPYC, Intel Xeon).", "HSE06 single point in our DFT code, 4 runs (166 atoms): 541 to 1,932 s each on 16 vCPUs (AMD EPYC, Intel Xeon)."]}